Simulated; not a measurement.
{"formula": "ZnAl2Te2Se2", "space_group": "P1", "property": "infrared spectrum", "method": {"name": "r²SCAN+rVV10, from the harmonic vibrations at Γ and the Born charges, with the response to a field in r²SCAN", "program": "dft", "known_error": "In our tests of r²SCAN on 200 measured infrared and Raman lines of 41 crystals, half of the frequencies were within 1.6% and nine in ten within 7%, soft ones worst, but no intensity was compared with a measurement."}, "notes": ["By symmetry, the optical modes are 18A, seen in both Raman and infrared spectra.", "Only a few kinds of bond are examined in naming a mode's motion, so it may also stretch others.", "The lines are at their harmonic, transverse frequencies. Stability away from Γ wasn't calculated. Intensities are areas, averaged over directions and for a mole of the formula as it's written. A relative one has the largest as 100. Only the main shares of the kinetic energy are given.", "The values leave out spin–orbit coupling.", "The remaining notes are on the crystal's structure and ground state.", "The gap in r²SCAN+rVV10 is typically 20 to 30% too narrow, by our tests.", "With spin–orbit coupling a gap in r²SCAN+rVV10 is usually too narrow, so it needn't be nearer the real one than the gap without."], "caution": "Some of these results are doubtful; see the notes after them.", "structure": {"cell": {"a": 5.733, "b": 5.808, "c": 6.93, "alpha": 113.56, "beta": 114.03, "gamma": 90.07}, "sites": [["Zn", "1a", 0, 0, 0], ["Al", "1a", 0.502, 0.4652, 0.0053], ["Al", "1a", 0.726, 0.2356, 0.5032], ["Te", "1a", 0.1307, 0.6093, 0.7305], ["Te", "1a", 0.8967, 0.8536, 0.275], ["Se", "1a", 0.3724, 0.3689, 0.259], ["Se", "1a", 0.6094, 0.1067, 0.7481]], "relaxed_in": "r²SCAN+rVV10", "starting_structure": "a calculated one from the Open Quantum Materials Database"}, "values": {"infrared_active_lines": 18, "strongest_line_cm-1": 290, "its_intensity_km_per_mol": 464, "total_intensity_km_per_mol": 1990, "highest_polar_longitudinal_frequency_cm-1": 375, "lines": [{"frequency_cm-1": 72, "symmetry": "A", "relative_intensity": 1, "raman_active": true, "kinetic_energy": "Te 53%, Se 22%, Zn 20%"}, {"frequency_cm-1": 74, "symmetry": "A", "relative_intensity": 1, "raman_active": true, "kinetic_energy": "Te 42%, Se 30%, Zn 24%"}, {"frequency_cm-1": 91, "symmetry": "A", "relative_intensity": 0, "raman_active": true, "kinetic_energy": "Te 40%, Zn 33%, Se 17%"}, {"frequency_cm-1": 102, "symmetry": "A", "relative_intensity": 0, "raman_active": true, "kinetic_energy": "Te 62%, Se 18%"}, {"frequency_cm-1": 105, "symmetry": "A", "relative_intensity": 0, "raman_active": true, "kinetic_energy": "Se 45%, Te 32%, Al 16%"}, {"frequency_cm-1": 121, "symmetry": "A", "relative_intensity": 4, "raman_active": true, "kinetic_energy": "Se 61%, Te 28%"}, {"frequency_cm-1": 123, "symmetry": "A", "relative_intensity": 0, "raman_active": true, "kinetic_energy": "Se 60%, Te 39%"}, {"frequency_cm-1": 158, "symmetry": "A", "relative_intensity": 3, "raman_active": true, "kinetic_energy": "Te 52%, Se 33%"}, {"frequency_cm-1": 176, "symmetry": "A", "relative_intensity": 18, "raman_active": true, "kinetic_energy": "Zn 55%, Te 33%"}, {"frequency_cm-1": 182, "symmetry": "A", "relative_intensity": 9, "raman_active": true, "kinetic_energy": "Se 48%, Zn 27%, Te 23%"}, {"frequency_cm-1": 186, "symmetry": "A", "relative_intensity": 12, "raman_active": true, "kinetic_energy": "Se 60%, Zn 26%"}, {"frequency_cm-1": 202, "symmetry": "A", "relative_intensity": 19, "raman_active": true, "kinetic_energy": "Se 45%, Zn 45%", "motion": "stretches Zn–Se"}, {"frequency_cm-1": 290, "symmetry": "A", "relative_intensity": 100, "raman_active": true, "kinetic_energy": "Al 83%"}, {"frequency_cm-1": 314, "symmetry": "A", "relative_intensity": 32, "raman_active": true, "kinetic_energy": "Al 83%", "motion": "stretches Al–Se"}, {"frequency_cm-1": 318, "symmetry": "A", "relative_intensity": 75, "raman_active": true, "kinetic_energy": "Al 81%", "motion": "stretches Al–Se"}, {"frequency_cm-1": 341, "symmetry": "A", "relative_intensity": 49, "raman_active": true, "kinetic_energy": "Al 86%", "motion": "stretches Al–Se"}, {"frequency_cm-1": 345, "symmetry": "A", "relative_intensity": 86, "raman_active": true, "kinetic_energy": "Al 85%", "motion": "stretches Al–Se"}, {"frequency_cm-1": 364, "symmetry": "A", "relative_intensity": 19, "raman_active": true, "kinetic_energy": "Al 88%", "motion": "stretches Al–Se"}]}, "ground_state": {"method": "r²SCAN+rVV10", "program": "dft", "energy_above_hull_meV_per_atom": 17, "magnetic_order": "none"}, "notes_on_the_results": {"notes": ["The second strongest line, at 345 cm⁻¹, is 86% as strong as the strongest, so a small error could make them change places.", "The Born charges, as means over directions and each element's atoms, are 2.06 for Zn, 2.47 for Al, −1.50 for Te and −2.00 for Se. A line's dipole needn't follow from the mean Born charges, since their principal values run from −2.04 to −0.67 for Te and from −2.58 to −1.11 for Se."]}, "run_times": {"this_property": ["r²SCAN+rVV10 finite-difference Γ-point phonons with their ground state (7 atoms, 96 k-points): 2.2 min on 16 vCPUs (Intel Xeon).", "r²SCAN DFPT permittivity and Born charges with their ground state (7 atoms, 96 k-points, 180-point k-mesh for the density and further k-points of its own for the field's response): 61 s on 16 vCPUs (AMD EPYC).", "Together these used 51 vCPU-minutes."]}}